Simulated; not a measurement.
{"formula": "C14H11EuN2O11", "space_group": "P-1", "property": "relaxed structure and formation energy", "method": {"name": "r²SCAN+rVV10", "program": "dft", "known_error": "On molecular and organic crystals with hydrogen in our tests, none with a Hubbard U, it put 14 formation energies 0.1 eV per atom below their measured enthalpies, and made volumes 5% too small, on average. Its competing phases and elements may have used any of our builds. Put on one zero, their energies agreed within 0.13 meV per atom in nine of ten, but about one magnetic run in fifty ended in another state."}, "notes": ["The hull is built from a list of measured and predicted phases of these elements, in the same method. Most of those were relaxed by a learned potential and then loosely by DFT, which in a few left the potential's cell as it was.", "The formation energy leaves out zero-point energy, which matters with so much hydrogen.", "An organic compound can lie far above the hull and still keep, since its bonds change only over high barriers.", "The groups are judged by their atoms' distances, and leave out bonds to metals.", "A label such as N1 counts that element's sites, in the structure's order.", "Our list of phases has no other structure of this formula, so none was compared.", "r²SCAN puts Eu's filled 4f levels too high, which narrows the gap of a compound of divalent Eu or closes it, and its volume can be 5% too small. It also binds trivalent Eu too weakly, by about 0.6 eV for each Eu atom beyond its usual error, in our test against measurement.", "Beside the open 4f shell of trivalent Ce, Eu or Yb, the gap in r²SCAN+rVV10 usually opens at the 4f levels, and was 4 to 8 times too narrow in our tests on five oxides.", "r²SCAN+rVV10 can choose the wrong magnetic order, or give one to a crystal that really has none."], "caution": "Some of these results are doubtful; see the notes after them.", "values": {"formation_energy_eV_per_atom": -0.773, "energy_above_hull_meV_per_atom": 160, "cohesive_energy_eV_per_atom": 5.31, "band_gap_eV": 0.64, "gap_is_direct": true, "least_direct_gap_eV": 0.64, "density_g_per_cm3": 2.34, "volume_Å3_per_atom": 9.74, "magnetic_order": "ferromagnetic", "kind_of_order_is_decided_in_this_method": false, "net_moment_μB_per_formula_unit": 6.0, "covalent_groups_of_non_metals_per_formula_unit": {"C14H5N2O8": 1, "H2O": 3}, "dimensions_of_bonding": 1, "is_polar": false, "nearest_neighbours_Å": {"H–O": 0.97, "H–C": 1.08, "C–O": 1.22, "N–C": 1.33, "C–C": 1.38, "Eu–O": 2.37}, "neighbours": {"N1 and N2": "2 C at 1.33 to 1.34 Å (121° apart) and 1 Eu at 2.58 to 2.59 Å", "H1, H2, H4 and H6": "1 O at 0.97 to 0.99 Å, facing 1 O at 1.76 to 1.85 Å (O–H···O 162 to 173°)", "H3, H9, H10 and H11": "1 C at 1.08 Å", "H5, H7 and H8": "1 O at 0.98 to 1.03 Å, facing 1 O at 1.51 to 1.74 Å (O–H···O 166 to 174°)", "Eu": "7 O at 2.37 to 2.61 Å and 2 N at 2.58 and 2.59 Å", "C1, C5, C9 and C12": "2 O at 1.22 to 1.31 Å (124 to 126° apart) and 1 C at 1.49 to 1.51 Å", "C2, C3, C8 and C10": "1 N at 1.33 to 1.34 Å and 2 C at 1.39 to 1.51 Å", "C4 and C6": "3 C at 1.39 to 1.51 Å", "C7, C11, C13 and C14": "1 H at 1.08 Å and 2 C at 1.38 to 1.39 Å (C–C–C 118 to 121°)", "O1 and O9": "2 H at 0.97 to 0.98 Å (103 to 109° apart) and 1 Eu at 2.44 to 2.46 Å", "O2, O3 and O6": "1 C at 1.26 to 1.27 Å and 1 Eu at 2.37 to 2.46 Å", "O4, O10 and O11": "1 C at 1.22 to 1.24 Å", "O5": "1 C at 1.29 Å and 2 Eu at 2.39 and 2.61 Å", "O7": "2 H at 0.99 and 1.00 Å (108° apart)", "O8": "1 H at 1.03 Å and 1 C at 1.31 Å"}, "shortest_distances_of_other_pairs_Å": {"Eu–Eu": 3.96}, "lowest_mixture_of_other_formulas": [{"formula": "NH4HCO3", "space_group": "Pccn", "share_of_atoms": 0.513, "formation_energy_eV_per_atom": -0.965, "structure_is_from": "the Materials Project"}, {"formula": "C", "share_of_atoms": 0.269}, {"formula": "Eu2(CO3)3", "space_group": "C2", "share_of_atoms": 0.179, "formation_energy_eV_per_atom": -2.217, "structure_is_by_analogy": true}, {"formula": "H2O", "space_group": "R-3", "share_of_atoms": 0.038, "formation_energy_eV_per_atom": -1.067, "structure_is_from": "the Materials Project"}], "energy_above_that_mixture_meV_per_atom": 160}, "structure": {"cell": {"a": 8.987, "b": 9.254, "c": 9.188, "alpha": 85.96, "beta": 90.05, "gamma": 85.15}, "sites": [["N", "2i", 0.1243, 0.1658, 0.1656], ["N", "2i", 0.135, 0.8787, 0.724], ["H", "2i", 0.0153, 0.6636, 0.526], ["H", "2i", 0.132, 0.4026, 0.4152], ["H", "2i", 0.3031, 0.245, 0.6788], ["H", "2i", 0.3225, 0.6727, 0.0614], ["H", "2i", 0.3231, 0.5865, 0.3315], ["H", "2i", 0.3142, 0.5068, 0.5381], ["H", "2i", 0.4016, 0.3865, 0.4449], ["H", "2i", 0.4185, 0.6471, 0.9263], ["H", "2i", 0.4368, 0.024, 0.5828], ["H", "2i", 0.461, 0.883, 0.1829], ["H", "2i", 0.4926, 0.1433, 0.1002], ["Eu", "2i", 0.0903, 0.6283, 0.8489], ["C", "2i", 0.0535, 0.2663, 0.8261], ["C", "2i", 0.0532, 0.9991, 0.7588], ["C", "2i", 0.1044, 0.0275, 0.2071], ["C", "2i", 0.1172, 0.1332, 0.7549], ["C", "2i", 0.2227, 0.7788, 0.3028], ["C", "2i", 0.2282, 0.9236, 0.2226], ["C", "2i", 0.2557, 0.141, 0.6884], ["C", "2i", 0.26, 0.2062, 0.1332], ["C", "2i", 0.2715, 0.3666, 0.0988], ["C", "2i", 0.2699, 0.8868, 0.6656], ["C", "2i", 0.3309, 0.0184, 0.6372], ["C", "2i", 0.3517, 0.7449, 0.6298], ["C", "2i", 0.3669, 0.9642, 0.1768], ["C", "2i", 0.3848, 0.1074, 0.1315], ["O", "2i", 0.0363, 0.3695, 0.3866], ["O", "2i", 0.0429, 0.7493, 0.0766], ["O", "2i", 0.1081, 0.3833, 0.7859], ["O", "2i", 0.1365, 0.7595, 0.4035], ["O", "2i", 0.1473, 0.4444, 0.0741], ["O", "2i", 0.2937, 0.6294, 0.6757], ["O", "2i", 0.3143, 0.4605, 0.4446], ["O", "2i", 0.3246, 0.6796, 0.2625], ["O", "2i", 0.3235, 0.6961, 0.9565], ["O", "2i", 0.3955, 0.4141, 0.0976], ["O", "2i", 0.4682, 0.7505, 0.5571]], "relaxed_in": "r²SCAN+rVV10", "before_relaxation": {"source": "a measured one from the Crystallography Open Database", "space_group": "P-1", "cell": {"a": 9.225, "b": 9.279, "c": 9.463, "alpha": 86.17, "beta": 87.76, "gamma": 85.22}, "sites": [["N", "2i", 0.1198, 0.1647, 0.1519], ["N", "2i", 0.1349, 0.8773, 0.7291], ["H", "2i", 0.0096, 0.6737, 0.5563], ["H", "2i", 0.109, 0.3984, 0.3983], ["H", "2i", 0.295, 0.2285, 0.6777], ["H", "2i", 0.305, 0.6968, 0.0434], ["H", "2i", 0.3155, 0.6135, 0.3206], ["H", "2i", 0.3172, 0.4976, 0.5185], ["H", "2i", 0.3783, 0.3988, 0.4285], ["H", "2i", 0.3832, 0.6369, 0.9343], ["H", "2i", 0.4185, 0.0214, 0.5925], ["H", "2i", 0.4421, 0.9041, 0.1887], ["H", "2i", 0.4677, 0.137, 0.0906], ["Eu", "2i", 0.0897, 0.6291, 0.8533], ["C", "2i", 0.0487, 0.2697, 0.821], ["C", "2i", 0.0538, 0.9996, 0.7608], ["C", "2i", 0.1019, 0.0286, 0.2024], ["C", "2i", 0.1153, 0.1341, 0.7528], ["C", "2i", 0.2168, 0.7858, 0.3078], ["C", "2i", 0.224, 0.9277, 0.2241], ["C", "2i", 0.2535, 0.1404, 0.6889], ["C", "2i", 0.2532, 0.2047, 0.114], ["C", "2i", 0.2627, 0.3598, 0.057], ["C", "2i", 0.2694, 0.8858, 0.6704], ["C", "2i", 0.3297, 0.0166, 0.6418], ["C", "2i", 0.3504, 0.742, 0.6359], ["C", "2i", 0.3608, 0.97, 0.1797], ["C", "2i", 0.3771, 0.1087, 0.1224], ["O", "2i", 0.0367, 0.3606, 0.3737], ["O", "2i", 0.045, 0.7474, 0.0802], ["O", "2i", 0.0989, 0.3865, 0.777], ["O", "2i", 0.1322, 0.7692, 0.4082], ["O", "2i", 0.1428, 0.4426, 0.0575], ["O", "2i", 0.2885, 0.6275, 0.6777], ["O", "2i", 0.3092, 0.461, 0.4415], ["O", "2i", 0.3157, 0.6853, 0.2651], ["O", "2i", 0.317, 0.6989, 0.9555], ["O", "2i", 0.3799, 0.3966, 0.0068], ["O", "2i", 0.4675, 0.747, 0.5678]]}}, "measured": ["The calculation began from the structure of COD 4328316 (Inorganic Chemistry, 2012, doi:10.1021/ic202063h)."], "notes_on_the_results": {"notes": ["DFT reaches this structure both by itself and after a learned potential has taken the relaxation's first steps. No distortion of lower symmetry was looked for, except any that an order of spins or orbitals brings, so the crystal may be unstable against one.", "The lowest orders that were compared lie within 1 meV per magnetic atom of each other, so in this method the crystal would order only below about 10 K, if at all, unless other pairs of spins couple more strongly.", "The crystal's relaxation moved far from the starting structure.", "Its volume ends 6% smaller than in the measured structure from which it began. The calculation leaves out thermal and zero-point expansion.", "Through its 2 N and 7 O, Eu shares an edge with 1 Eu. That count leaves out C.", "The strongest bonds, judged by their lengths, form chains and separate H₂O groups, and the shortest contact between those is H–O at 1.51 Å. Between atoms other than H it is O–O at 2.55 Å.", "The formation energy is relative to N₂ molecules, H₂ molecules, distorted bcc Eu (antiferromagnetic in r²SCAN+rVV10), graphite and O₂ molecules.", "Its Eu has a moment of about 6 μB, which marks it as trivalent, or nearly so. The real trivalent ion has no moment in its ground state, since its orbital moment, which is left out here, cancels its spin. r²SCAN+rVV10 also puts its one empty majority-spin 4f level at or just above the Fermi level, which closes any real gap or makes it far too narrow.", "The magnetic order is undecided, since the lowest states are too close to rank with confidence.", "The band gap is direct, at the zone-boundary point k = (0.5, 0.5, 0.5). Both edges of the gap belong to the majority spin. The conduction bands are as low at the zone-boundary point k = (0, 0.5, 0.5), to within 0.01 eV. Here k is in the reciprocal axes of the conventional cell."]}, "run_times": {"relaxation_and_ground_state": ["The learned potential PET-OMat, first guess at the structure, which DFT may not use (78 atoms): 51 s on 4 vCPUs (AMD EPYC).", "r²SCAN+rVV10 single point, 26 runs (spin-polarised): from 31 s (78 atoms, 16 k-points) to 2.7 min (156 atoms, 18 k-points, light settings) on 16 vCPUs (AMD EPYC), summing to 30 min.", "r²SCAN+rVV10 relaxation, 8 runs (spin-polarised): from 73 s (78 atoms, 36 k-points, 2 steps) to 3.9 min (156 atoms, 32 k-points, 2 steps) on 16 vCPUs (AMD EPYC), summing to 20 min.", "r²SCAN+rVV10 single point with band energies, 2 runs (78 atoms, 64 k-points, spin-polarised): 2.3 min (bands at 53 k-points) and 3.1 min (bands at 125 k-points) on 16 vCPUs (AMD EPYC).", "Together these used 15 vCPU-hours."]}}